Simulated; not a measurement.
{"formula": "C7H17EuO11", "space_group": "P-1", "property": "pair of antisites", "of": {"defect": "C and O on each other's sites", "charge": 0}, "method": {"name": "r²SCAN+rVV10 supercell, relaxed in a fixed cell", "program": "dft", "known_error": "It wasn't checked against measurement; in our tests larger cells changed it by up to 0.52 eV, and may change it by more where the two atoms aren't neighbours or leave their sites."}, "notes": ["Only the neutral defect was calculated, though in a crystal with a gap a charged one may cost less.", "An element's sites are numbered in the order in which the structure lists them.", "The remaining notes are on the crystal's structure and ground state.", "r²SCAN puts Eu's filled 4f levels too high, which narrows the gap of a compound of divalent Eu or closes it, and its volume can be 5% too small. It also binds trivalent Eu too weakly, by about 0.6 eV for each Eu atom beyond its usual error, in our test against measurement.", "Beside the open 4f shell of trivalent Ce, Eu or Yb, the gap in r²SCAN+rVV10 usually opens at the 4f levels, and was 4 to 8 times too narrow in our tests on five oxides.", "r²SCAN+rVV10 can choose the wrong magnetic order, or give one to a crystal that really has none."], "caution": "The crystal's structure or ground state is in some doubt; see the notes after the results.", "structure": {"cell": {"a": 8.046, "b": 8.876, "c": 9.813, "alpha": 86.13, "beta": 72.54, "gamma": 67.62}, "sites": [["Eu", "2i", 0.0689, 0.2869, 0.0979], ["H", "2i", 0.0816, 0.5178, 0.619], ["H", "2i", 0.0936, 0.3444, 0.4095], ["H", "2i", 0.0681, 0.795, 0.448], ["H", "2i", 0.1533, 0.955, 0.4098], ["H", "2i", 0.2046, 0.9333, 0.9886], ["H", "2i", 0.2107, 0.2233, 0.587], ["H", "2i", 0.224, 0.5444, 0.2838], ["H", "2i", 0.244, 0.0401, 0.8597], ["H", "2i", 0.3451, 0.2954, 0.4716], ["H", "2i", 0.3379, 0.8314, 0.1645], ["H", "2i", 0.3564, 0.8523, 0.6766], ["H", "2i", 0.3836, 0.6708, 0.709], ["H", "2i", 0.413, 0.5271, 0.1318], ["H", "2i", 0.4089, 0.2239, 0.2237], ["H", "2i", 0.4329, 0.6107, 0.4052], ["H", "2i", 0.4824, 0.1002, 0.0984], ["H", "2i", 0.4647, 0.7981, 0.3711], ["C", "2i", 0.039, 0.0302, 0.7], ["C", "2i", 0.1171, 0.8679, 0.363], ["C", "2i", 0.1509, 0.6539, 0.1011], ["C", "2i", 0.2757, 0.6134, 0.1961], ["C", "2i", 0.298, 0.7581, 0.2529], ["C", "2i", 0.3547, 0.3865, 0.7912], ["C", "2i", 0.4579, 0.6946, 0.3219], ["O", "2i", 0.0119, 0.3726, 0.3469], ["O", "2i", 0.0185, 0.9117, 0.77], ["O", "2i", 0.0738, 0.5568, 0.0896], ["O", "2i", 0.1248, 0.7798, 0.0298], ["O", "2i", 0.1853, 0.0626, 0.6791], ["O", "2i", 0.2153, 0.3206, 0.5324], ["O", "2i", 0.2576, 0.0176, 0.9556], ["O", "2i", 0.263, 0.5381, 0.7878], ["O", "2i", 0.306, 0.2949, 0.8841], ["O", "2i", 0.3647, 0.1774, 0.1604], ["O", "2i", 0.4528, 0.7433, 0.6746]], "relaxed_in": "r²SCAN+rVV10", "starting_structure": "a measured one from the Crystallography Open Database"}, "values": {"energy_to_exchange_two_nearby_atoms_eV": null}, "ground_state": {"method": "r²SCAN+rVV10", "program": "dft", "energy_above_hull_meV_per_atom": 60, "magnetic_order": "ferromagnetic", "kind_of_order_is_decided_in_this_method": false}, "notes_on_the_results": {"notes": ["Its energy isn't settled. Of the 55 atoms over 5.0 Å away, it moves 1 by more than the 0.5 Å that is allowed. The largest such move is H's 0.59 Å, so the supercell may be too small for it, or the crystal unstable. The electrons or holes that it frees crowd the bands of so small a supercell, which can make its energy far too high. A pair that lies 40.29 eV above the cheapest fails a check. Of the 46 atoms over 5.0 Å away, it moves 1 by more than the 0.5 Å that is allowed. The largest such move is H's 0.64 Å, so the supercell may be too small for it, or the crystal unstable. In a supercell of 144 atoms that repeats every 9.4 Å, the calculation gave −31.99 eV for the exchange of C2–O8 (5.10 Å). That is after 36.88 eV was taken off, by an estimate, for electrons or holes that crowd the bands. The swap is set against the supercell relaxed without it, which lies 0.02 eV above the undistorted crystal. The cell's net moment changed by +2.00 μB. A lone swap's energy in this crystal may be very different, so nothing here counts as a value. A learned potential (PET-OMat) finds the crystal itself ready to distort, which may be its own error, so DFT started from the undistorted crystal. Other minima weren't looked for, and one may be lower. C6–O4 (3.83 Å), C6–O8 (1.27 Å), C3–O3 (1.27 Å), C3–O4 (1.26 Å) and C1–O5 (1.27 Å) don't count, since on relaxing one of the two atoms goes back to its own site.", "The remaining notes are on the crystal's structure and ground state.", "Its Eu has a moment of about 6 μB, which marks it as trivalent, or nearly so. The real trivalent ion has no moment in its ground state, since its orbital moment, which is left out here, cancels its spin. r²SCAN+rVV10 also puts its one empty majority-spin 4f level at or just above the Fermi level, which closes any real gap or makes it far too narrow.", "The magnetic order is undecided, since the lowest states are too close to rank with confidence."]}, "run_times": {"this_property": ["Choice of a supercell, 2 runs: 1 s each on 16 vCPUs (Intel Xeon).", "The learned potential PET-OMat, relaxations of a supercell with an antisite pair, 2 runs (144 atoms): 4.0 min (10 defect positions) and 20 min (101 defect positions) on 16 vCPUs (Intel Xeon).", "r²SCAN+rVV10 relaxation in a fixed cell, 124 runs (144 atoms, 12 k-points, spin-polarised): from 2.0 min (8 steps) to 16 min (30 steps) on 16 vCPUs, summing to 18 h.", "r²SCAN+rVV10 single point, 108 runs (spin-polarised): from 28 s (72 atoms, 24 k-points) to 5.0 min (144 atoms, 36 k-points) on 16 vCPUs, summing to 3.0 h.", "r²SCAN+rVV10 relaxation in a fixed cell, unconverged (144 atoms, 12 k-points, spin-polarised, 62 steps): 19 min on 16 vCPUs (AMD EPYC).", "Together these used 349 vCPU-hours.", "Its runs, timed or not, include those on the perfect crystal."]}}